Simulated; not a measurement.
{"formula": "LaFe2Si2", "space_group": "I4/mmm", "property": "phonon-limited electrical resistivity", "method": {"name": "An attempt at harmonic phonons and their coupling to each spin's electrons by linear response in PBEsol, without spin–orbit coupling", "program": "dft", "known_error": "It leaves out magnons and disorder of the spins, and in our tests it gave 0.24 to 0.79 times the measured resistivities of seven magnets that are ordered at 300 K, and Fe's current a polarisation of 21%, against 77% measured in a film (arXiv:2412.20531)."}, "notes": ["It's in PBEsol since we don't run r²SCAN's linear response on magnets.", "The remaining notes are on the crystal's structure and ground state.", "r²SCAN puts the magnetic metals Cr, Fe and Co too low in energy beside many of their compounds, so one that has been made can seem unstable, most of all where that element is among its competing phases.", "r²SCAN can give a metal moments that are too large, or that the real one lacks, and can choose the wrong order."], "caution": "The crystal's structure or ground state is in some doubt; see the notes after the results.", "structure": {"cell": {"a": 4.116, "c": 10.124}, "sites": [["La", "2a", 0, 0, 0], ["Fe", "4d", 0, 0.5, 0.25], ["Si", "4e", 0, 0, 0.3687]], "relaxed_in": "r²SCAN", "starting_structure": "a calculated one from the Materials Project"}, "values": {"resistivity_300K_microohm_cm": null}, "ground_state": {"method": "r²SCAN", "program": "dft", "energy_above_hull_meV_per_atom": 26, "magnetic_order": "antiferromagnetic"}, "notes_on_the_results": {"notes": ["No value is given. PBEsol loses its moments, so the response would be of another state than the ground state's. Either state may be the real one.", "The remaining notes are on the crystal's structure and ground state.", "In its magnetic order, a distortion strains the crystal by up to 1.6%, which is averaged out in the structure that is given."]}, "run_times": {"this_property": ["PBEsol single point, 3 runs (10 atoms): from 7 s (72 k-points, spin-polarised) to 19 s (576 k-points, spin-polarised) on 4 vCPUs (AMD EPYC), summing to 42 s.", "PBEsol relaxation (10 atoms, 240 k-points, spin-polarised, 7 steps): 13 s on 16 vCPUs (AMD EPYC).", "Together these used 6.3 vCPU-minutes."]}}